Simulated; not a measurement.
{"formula": "MgZnSe2", "space_group": "P-4m2", "property": "a dopant's or impurity's charge states, levels and formation energy", "of": {"defect": "P on Zn's site"}, "series": ["Guests on Zn's site in MgZnSe2 (P-4m2)", "P on Zn's site in different crystals"], "results": {"r²SCAN+rVV10": {"method": {"name": "r²SCAN+rVV10 supercell at one k-point, searched from several starting structures in PBEsol, corrected for its size, and set against HSE06's band edges, with the energies of the states that are stable or nearly so from a larger supercell of 96 atoms", "program": "VASP 6.6.1 for the supercells and the alignment of the band edges, and our DFT code for the host's permittivities, gap in HSE06 and competing phases, with our own scripts for the search, the relaxations and the size correction", "known_error": "As it's run here, against 16 measured levels of s and p elements on a site (12 in Si or Ge), this method was 0.09 eV off on average, or 7% of the gap (34% at worst), where guessing mid-gap is 31% off. That passed our mark. It gave no value for 2 more. The tests of the method as it's run here weren't blind: the calculation, and our rules for which values count, were refined after results on those cases had been seen, though nothing was fitted to them. Formation energies were checked only for 8 interstitial 3d metals in Si, and were 0.43 eV (16%) from measured ones on average, and mostly too low.", "formation_energies": "They are VASP's, all lowered by 0.01 eV, which is our DFT code's difference from it on single points at a charge of +1, each with its own elements. That is because VASP's PAW files here are lighter."}, "values": {"host_band_gap_in_HSE06_eV": 2.94, "stable_charges": [3, 2, 1, 0, -1, -2], "transition_levels": [{"charges": "+3/+2", "above_valence_band_eV": 0.27, "below_conduction_band_eV": 2.67}, {"charges": "+2/+1", "above_valence_band_eV": 0.51, "below_conduction_band_eV": 2.43}, {"charges": "+1/0", "above_valence_band_eV": 1.68, "below_conduction_band_eV": 1.26}, {"charges": "0/-1", "above_valence_band_eV": 2.33, "below_conduction_band_eV": 0.61}, {"charges": "-1/-2", "above_valence_band_eV": 2.66, "below_conduction_band_eV": 0.28}], "formation_energy_with_fermi_level_at_valence_band_top_eV": {"+3": -0.06, "+2": 0.21, "+1": 0.71, "0": 2.4, "-1": 4.72, "-2": 7.38, "-3": 10.88}, "formation_energy_with_fermi_level_in_mid_gap_eV": 2.19, "growth_for_these_energies": {"favours_the_defect": "most", "chemical_potentials_from_elements_at_0_K_eV": {"P": 0.0, "Zn": -1.31}, "in_equilibrium_with": ["the phases into which the crystal would decompose, in its place", "elemental P", "solid Mg₂P₂Se₆ from the Materials Project", "solid ZnSe from the Materials Project", "solid MgSe from the Materials Project"]}, "unpaired_electrons": {"+3": 0, "+2": 1, "+1": 0, "0": 1, "-1": 0, "-2": 1}, "capture_of_a_carrier": {"charge_before": 0, "captures": "hole", "zero_phonon_line_eV": 1.68, "relaxation_energy_eV": 0.94, "mean_phonon_energy_meV": null, "huang_rhys_factor": null, "classical_barrier_to_nonradiative_capture_eV": null, "emission_peak_if_radiative_eV": 0.74, "emission_width_at_300_K_eV": null}}, "bader_charges": {"method": "Bader's partition of r²SCAN+rVV10's density in our DFT code, on VASP's structures and spins, in units of e. They are usually much smaller than formal charges.", "by_the_cell's_charge": {"+3": {"guest": 0.58, "atom_that_it_replaces": 0.85, "nearest_neighbours": [{"element": "Se", "count": 4, "mean_charge": -0.72, "in_the_perfect_crystal": -1.25}]}, "+2": {"guest": 0.51, "atom_that_it_replaces": 0.85, "nearest_neighbours": [{"element": "Se", "count": 4, "mean_charge": -0.86, "in_the_perfect_crystal": -1.25}]}, "+1": {"guest": 0.5, "atom_that_it_replaces": 0.85, "nearest_neighbours": [{"element": "Se", "count": 4, "mean_charge": -1.0, "in_the_perfect_crystal": -1.25}]}, "0": {"guest": 0.2, "atom_that_it_replaces": 0.85, "nearest_neighbours": [{"element": "Se", "count": 3, "mean_charge": -1.03, "in_the_perfect_crystal": -1.25}]}, "−1": {"guest": -0.16, "atom_that_it_replaces": 0.85, "nearest_neighbours": [{"element": "Se", "count": 3, "mean_charge": -1.12, "in_the_perfect_crystal": -1.25}]}, "−2": {"guest": -0.68, "atom_that_it_replaces": 0.85, "nearest_neighbours": [{"element": "Mg", "count": 2, "mean_charge": 1.65, "in_the_perfect_crystal": 1.64}, {"element": "Se", "count": 2, "mean_charge": -1.13, "in_the_perfect_crystal": -1.25}]}}}, "second_code": {"method": "Our DFT code repeated the stable states in r²SCAN+rVV10 as single points on VASP's structures and spins, with its own PAW files and its own energies of the elements. It then searched each for a lower electronic state, with the spin free and the atoms held. The structures, the band edges, any change in a larger supercell and any hydrogen-like estimate are taken from the first calculation, so those aren't checked.", "levels_above_valence_band": {"(+3/+2)": {"VASP_eV": 0.27, "dft_eV": 0.28, "difference_as_percent_of_the_gap": 0.5}, "(+2/+1)": {"VASP_eV": 0.51, "dft_eV": 0.52, "difference_as_percent_of_the_gap": 0.5}, "(+1/0)": {"VASP_eV": 1.68, "dft_eV": 1.7, "difference_as_percent_of_the_gap": 0.6}, "(0/−1)": {"VASP_eV": 2.33, "dft_eV": 2.32, "difference_as_percent_of_the_gap": -0.2}, "(−1/−2)": {"VASP_eV": 2.66, "dft_eV": 2.67, "difference_as_percent_of_the_gap": 0.5}}, "formation_energy_from_the_elements_in_mid_gap": {"VASP_eV": 3.5, "dft_eV": 3.5, "difference_as_percent": -0.1}, "search_by_charge": {"+3": "It found no state more than 0.05 eV lower.", "+2": "It found no state more than 0.05 eV lower.", "+1": "It found no state more than 0.05 eV lower.", "0": "It found no state more than 0.05 eV lower.", "−1": "It found no state more than 0.05 eV lower.", "−2": "It found no state more than 0.05 eV lower."}}, "g0w0": {"method": "Our DFT code ran G₀W₀ from r²SCAN, without spin–orbit coupling, on the host's own cell, with a k-mesh of 4×4×3, and on the defect's closed shells, with the supercell's 48 sites and one k-point. A closed shell's quasiparticle gives the level with the atoms held, and our own code corrects that for the cell's size, taking its charge as a point. VASP's energy of the relaxation that follows is added where an electron leaves, and subtracted where one arrives. A level that takes several electrons at once is the mean of its steps. These levels weren't converged in the cell's size or checked against measurements, and a d or f level can depend strongly on the functional from which G₀W₀ starts.", "host's_gap_eV": 3.52, "levels": {"(+3/+2)": {"r²SCAN+rVV10's_level_as_percent_of_HSE06's_gap": 9, "G₀W₀'s_level_above_its_valence_band_eV": 0.68, "as_percent_of_its_gap": 19, "steps": [{"from_charge": 3, "to_charge": 2, "G₀W₀'s_level_with_the_atoms_held_eV": 1.28, "r²SCAN+rVV10's_relaxation_energy_eV": 0.64, "change_in_a_larger_supercell_eV": 0.04}]}, "(+2/+1)": {"r²SCAN+rVV10's_level_as_percent_of_HSE06's_gap": 17, "G₀W₀'s_level_above_its_valence_band_eV": 0.83, "as_percent_of_its_gap": 24, "steps": [{"from_charge": 1, "to_charge": 2, "G₀W₀'s_level_with_the_atoms_held_eV": 0.36, "r²SCAN+rVV10's_relaxation_energy_eV": 0.41, "change_in_a_larger_supercell_eV": 0.06}]}, "(+1/0)": {"r²SCAN+rVV10's_level_as_percent_of_HSE06's_gap": 57, "G₀W₀'s_level_above_its_valence_band_eV": 2.08, "as_percent_of_its_gap": 59, "steps": [{"from_charge": 1, "to_charge": 0, "G₀W₀'s_level_with_the_atoms_held_eV": 2.96, "r²SCAN+rVV10's_relaxation_energy_eV": 0.9, "change_in_a_larger_supercell_eV": 0.01}]}, "(0/−1)": {"r²SCAN+rVV10's_level_as_percent_of_HSE06's_gap": 79, "G₀W₀'s_level_above_its_valence_band_eV": 2.65, "as_percent_of_its_gap": 75, "steps": [{"from_charge": -1, "to_charge": 0, "G₀W₀'s_level_with_the_atoms_held_eV": 2.21, "r²SCAN+rVV10's_relaxation_energy_eV": 0.44, "change_in_a_larger_supercell_eV": -0.01}]}, "(−1/−2)": {"r²SCAN+rVV10's_level_as_percent_of_HSE06's_gap": 90, "G₀W₀'s_level_above_its_valence_band_eV": 3.24, "as_percent_of_its_gap": 92, "steps": [{"from_charge": -1, "to_charge": -2, "G₀W₀'s_level_with_the_atoms_held_eV": 4.67, "r²SCAN+rVV10's_relaxation_energy_eV": 1.31, "change_in_a_larger_supercell_eV": -0.12}]}}}}, "HSE06": {"method": {"name": "HSE06 supercell at one k-point, with the atoms relaxed from where r²SCAN+rVV10 left them after a search in PBEsol, and corrected for its size, with r²SCAN+rVV10's changes of energy in a larger supercell of 96 atoms", "program": "Our DFT code, after the semilocal runs in VASP 6.6.1, with our own scripts for the search, the relaxations and the size correction", "known_error": "As it's run here, against 18 measured levels of s and p elements on a site (13 in Si or Ge), this method was 0.08 eV off on average, or 9% of the gap (36% at worst), and mostly too high, where guessing mid-gap is 32% off. That passed our mark. The tests of the method as it's run here weren't blind: the calculation, and our rules for which values count, were refined after results on those cases had been seen, though nothing was fitted to them."}, "values": {"host_band_gap_eV": 2.94, "stable_charges": [3, 2, 1, 0, -1, -2], "transition_levels": [{"charges": "+3/+2", "above_valence_band_eV": 0.45, "below_conduction_band_eV": 2.49}, {"charges": "+2/+1", "above_valence_band_eV": 0.61, "below_conduction_band_eV": 2.33}, {"charges": "+1/0", "above_valence_band_eV": 1.75, "below_conduction_band_eV": 1.19}, {"charges": "0/-1", "above_valence_band_eV": 2.29, "below_conduction_band_eV": 0.65}, {"charges": "-1/-2", "above_valence_band_eV": 2.8, "below_conduction_band_eV": 0.14}], "capture_of_a_carrier": {"charge_before": 0, "captures": "hole", "zero_phonon_line_eV": 1.75, "relaxation_energy_eV": 0.97, "mean_phonon_energy_meV": null, "huang_rhys_factor": null, "classical_barrier_to_nonradiative_capture_eV": null, "emission_peak_if_radiative_eV": 0.79, "emission_width_at_300_K_eV": null}}}, "DD-RSH-CAM": {"method": {"name": "DD-RSH-CAM supercell at one k-point, with the atoms relaxed from where r²SCAN+rVV10 left them after a search in PBEsol, and corrected for its size, with r²SCAN+rVV10's changes of energy in a larger supercell of 96 atoms", "program": "Our DFT code, after the semilocal runs in VASP 6.6.1, with our own scripts for the search, the relaxations and the size correction", "known_error": "As it's run here, against 16 measured levels of s and p elements on a site (13 in Si or Ge), this method was 0.10 eV off on average, or 10% of the gap (42% at worst), and mostly too high, where guessing mid-gap is 31% off. That passed our mark. It gave no value for 2 more. The tests of the method as it's run here weren't blind: the calculation, and our rules for which values count, were refined after results on those cases had been seen, though nothing was fitted to them."}, "values": {"host_band_gap_eV": 3.75, "stable_charges": [3, 2, 1, 0, -1, -2], "transition_levels": [{"charges": "+3/+2", "above_valence_band_eV": 0.88, "below_conduction_band_eV": 2.87}, {"charges": "+2/+1", "above_valence_band_eV": 1.05, "below_conduction_band_eV": 2.71}, {"charges": "+1/0", "above_valence_band_eV": 2.17, "below_conduction_band_eV": 1.58}, {"charges": "0/-1", "above_valence_band_eV": 2.76, "below_conduction_band_eV": 0.99}, {"charges": "-1/-2", "above_valence_band_eV": 3.28, "below_conduction_band_eV": 0.47}], "capture_of_a_carrier": {"charge_before": 0, "captures": "hole", "zero_phonon_line_eV": 2.17, "relaxation_energy_eV": 1.0, "mean_phonon_energy_meV": null, "huang_rhys_factor": null, "classical_barrier_to_nonradiative_capture_eV": null, "emission_peak_if_radiative_eV": 1.17, "emission_width_at_300_K_eV": null}}}}, "agreement": "The functionals r²SCAN+rVV10, HSE06 and DD-RSH-CAM agree that this defect can turn positive (a donor level) or negative (an acceptor level), and that it is stable at a charge of +3, +2, +1, 0, −1 and −2. A level counts here however deep it is, and needn't dope the crystal. Of the levels that can be compared, (+3/+2) differs most: r²SCAN+rVV10, HSE06 and DD-RSH-CAM put it 9%, 15% and 23% of the way up their gaps, and differ by 14% of the gap. These results aren't independent: the hybrids start from r²SCAN+rVV10's structures and spins, or from each other's, and try no other charge, and r²SCAN+rVV10 takes HSE06's band edges.", "formation_energy_from_the_elements_in_mid_gap": {"about": "The guest comes from its element at 0 K, and any atom that it replaces returns to its own, so no compound limits their chemical potentials. The Fermi level is in the middle of HSE06's gap, and each method has its own lowest charge there. The elements have r²SCAN's structures and magnetic orders in each method, but for weak moments and moves worth under 0.05 eV, and any change that r²SCAN found in a larger supercell is added in each. Unless it's noted otherwise, the r²SCAN and rev-vdW-DF2 values are VASP's, shifted by our DFT code's difference from it on single points in r²SCAN. The HSE06 value comes from the same code and supercells as its levels, with no dispersion forces. The rev-vdW-DF2 value comes from single points in VASP on r²SCAN's structures and spins, at each charge within 0.5 eV of the lowest in r²SCAN. HSE06's and rev-vdW-DF2's formation energies haven't been checked against measurements.", "r²SCAN+rVV10": {"program": "VASP, shifted towards our DFT code", "charge": 1, "energy_eV": 3.5}, "HSE06": {"program": "our DFT code", "charge": 1, "energy_eV": 3.7, "by_charge_with_fermi_level_at_valence_band_top_eV": {"+3": 1.17, "+2": 1.62, "+1": 2.23, "0": 3.98, "−1": 6.28, "−2": 9.08}}, "rev-vdW-DF2": {"program": "VASP, shifted towards our DFT code", "charge": 1, "energy_eV": 2.97}, "agreement": {"on_the_sign": "they agree", "spread_eV": 0.73, "spread_as_percent_of_the_mean_size": 22}}, "explaining_quantities": {"about": "These are for the first supercell, and the charges that came out stable, except those whose energy is only an estimate. Each functional relaxes from the last one's structure, and stops once it's predicted to gain under 8 meV more (16 in r²SCAN, after its first step), so distances may be a few hundredths of an Å off its own minimum, or still the last one's. One k-point can split bonds that should be equal, by as much as 6% for a soft centre in a narrow gap, and so a splitting of that size doesn't show a real distortion. A guest's move off its site may be false too. Orbitals are Kohn–Sham ones at the supercell's one k-point, which misses the band edges, and count from that functional's own valence-band top with no correction for the cell's charge, so they aren't transition levels. The nearest atoms needn't all be bonded.", "host_band_edges_on_r²SCAN+rVV10's_structure_with_the_mean_potentials_aligned": {"r²SCAN+rVV10": {"valence_band_top_eV": 0.0, "conduction_band_bottom_eV": 2.42}, "HSE06": {"valence_band_top_eV": -0.35, "conduction_band_bottom_eV": 2.6}}, "host_static_permittivity_in_r²SCAN_principal_values": [7.8, 8.1, 8.1], "r²SCAN+rVV10": {"moments_and_shares": "within VASP's atomic spheres", "nearest_atoms_of_the_replaced_atom_Å": {"Se": [2.47, 2.47, 2.47, 2.47]}, "by_charge": {"+3": {"nearest_atoms_Å": {"Se": [2.24, 2.25, 2.25, 2.26]}, "guest_off_its_site_Å": 0.01, "largest_move_of_a_host_atom_Å": 0.32, "the_cell's_moment_μB": 0, "highest_filled_orbital": {"eV": -0.34, "percent_on_the_guest": 0}, "lowest_empty_orbital": {"eV": 1.2, "percent_on_the_guest": 25}}, "+2": {"no_atom_moved_in_this_functional": true, "nearest_atoms_Å": {"Se": [2.39, 2.39, 2.41, 2.42]}, "guest_off_its_site_Å": 0.01, "largest_move_of_a_host_atom_Å": 0.18, "the_cell's_moment_μB": 1, "moment_on_the_guest_μB": 0.13, "highest_filled_orbital": {"eV": 0.39, "percent_on_the_guest": 20}, "lowest_empty_orbital": {"eV": 0.87, "percent_on_the_guest": 21}}, "+1": {"no_atom_moved_in_this_functional": true, "nearest_atoms_Å": {"Se": [2.43, 2.47, 2.55, 2.57]}, "guest_off_its_site_Å": 0.11, "largest_move_of_a_host_atom_Å": 0.2, "the_cell's_moment_μB": 0, "highest_filled_orbital": {"eV": 0.51, "percent_on_the_guest": 17}, "lowest_empty_orbital": {"eV": 2.21, "percent_on_the_guest": 38}}, "0": {"no_atom_moved_in_this_functional": true, "nearest_atoms_Å": {"Se": [2.4, 2.49, 2.5], "Mg": [3.16]}, "guest_off_its_site_Å": 1.09, "largest_move_of_a_host_atom_Å": 0.22, "the_cell's_moment_μB": 1, "moment_on_the_guest_μB": 0.29, "highest_filled_orbital": {"eV": 0.85, "percent_on_the_guest": 36}, "lowest_empty_orbital": {"eV": 2.0, "percent_on_the_guest": 48}}, "-1": {"nearest_atoms_Å": {"Se": [2.45, 2.59, 2.6], "Mg": [3.02, 3.04]}, "guest_off_its_site_Å": 0.97, "largest_move_of_a_host_atom_Å": 0.35, "the_cell's_moment_μB": 0, "highest_filled_orbital": {"eV": 1.65, "percent_on_the_guest": 46}, "lowest_empty_orbital": {"eV": 3.1, "percent_on_the_guest": 31}}, "-2": {"nearest_atoms_Å": {"Se": [2.47, 2.64], "Mg": [2.73, 2.74, 3.04]}, "guest_off_its_site_Å": 1.66, "largest_move_of_a_host_atom_Å": 0.69, "the_cell's_moment_μB": 1, "moment_on_the_guest_μB": 0.32, "highest_filled_orbital": {"eV": 1.31, "percent_on_the_guest": 41}, "lowest_empty_orbital": {"eV": 2.63, "percent_on_the_guest": 50}}}}, "HSE06": {"moments_and_shares": "Hirshfeld's and Voronoi's, in our DFT code", "nearest_atoms_of_the_replaced_atom_Å": {"Se": [2.47, 2.47, 2.47, 2.47]}, "by_charge": {"+3": {"nearest_atoms_Å": {"Se": [2.23, 2.24, 2.24, 2.24]}, "guest_off_its_site_Å": 0.01, "largest_move_of_a_host_atom_Å": 0.32, "the_cell's_moment_μB": 0, "highest_filled_orbital": {"eV": -0.37, "percent_on_the_guest": 0}, "lowest_empty_orbital": {"eV": 1.96, "percent_on_the_guest": 17}}, "+2": {"nearest_atoms_Å": {"Se": [2.35, 2.35, 2.38, 2.39]}, "guest_off_its_site_Å": 0.02, "largest_move_of_a_host_atom_Å": 0.18, "the_cell's_moment_μB": 1, "moment_on_the_guest_μB": 0.13, "highest_filled_orbital": {"eV": 0.74, "percent_on_the_guest": 16}, "lowest_empty_orbital": {"eV": 1.62, "percent_on_the_guest": 16}}, "+1": {"nearest_atoms_Å": {"Se": [2.4, 2.43, 2.54, 2.55]}, "guest_off_its_site_Å": 0.09, "largest_move_of_a_host_atom_Å": 0.17, "the_cell's_moment_μB": 0, "highest_filled_orbital": {"eV": 0.75, "percent_on_the_guest": 14}, "lowest_empty_orbital": {"eV": 2.88, "percent_on_the_guest": 36}}, "0": {"nearest_atoms_Å": {"Se": [2.37, 2.47, 2.48], "Mg": [3.17]}, "guest_off_its_site_Å": 1.11, "largest_move_of_a_host_atom_Å": 0.18, "the_cell's_moment_μB": 1, "moment_on_the_guest_μB": 0.47, "highest_filled_orbital": {"eV": 1.01, "percent_on_the_guest": 32}, "lowest_empty_orbital": {"eV": 2.54, "percent_on_the_guest": 43}}, "-1": {"nearest_atoms_Å": {"Se": [2.43, 2.56, 2.57], "Mg": [3.06]}, "guest_off_its_site_Å": 0.93, "largest_move_of_a_host_atom_Å": 0.33, "the_cell's_moment_μB": 0, "highest_filled_orbital": {"eV": 1.67, "percent_on_the_guest": 43}, "lowest_empty_orbital": {"eV": 3.75, "percent_on_the_guest": 27}}, "-2": {"nearest_atoms_Å": {"Se": [2.44, 2.63], "Mg": [2.73, 2.74]}, "guest_off_its_site_Å": 1.63, "largest_move_of_a_host_atom_Å": 0.7, "the_cell's_moment_μB": 1, "moment_on_the_guest_μB": 0.59, "highest_filled_orbital": {"eV": 1.38, "percent_on_the_guest": 42}, "lowest_empty_orbital": {"eV": 3.15, "percent_on_the_guest": 50}}}}, "DD-RSH-CAM": {"moments_and_shares": "Hirshfeld's and Voronoi's, in our DFT code", "nearest_atoms_of_the_replaced_atom_Å": {"Se": [2.48, 2.48, 2.48, 2.48]}, "by_charge": {"+3": {"nearest_atoms_Å": {"Se": [2.21, 2.22, 2.22, 2.22]}, "guest_off_its_site_Å": 0.01, "largest_move_of_a_host_atom_Å": 0.31, "the_cell's_moment_μB": 0, "highest_filled_orbital": {"eV": -0.38, "percent_on_the_guest": 0}, "lowest_empty_orbital": {"eV": 2.7, "percent_on_the_guest": 16}}, "+2": {"nearest_atoms_Å": {"Se": [2.33, 2.33, 2.36, 2.37]}, "guest_off_its_site_Å": 0.01, "largest_move_of_a_host_atom_Å": 0.17, "the_cell's_moment_μB": 1, "moment_on_the_guest_μB": 0.13, "highest_filled_orbital": {"eV": 0.93, "percent_on_the_guest": 16}, "lowest_empty_orbital": {"eV": 2.37, "percent_on_the_guest": 16}}, "+1": {"nearest_atoms_Å": {"Se": [2.39, 2.43, 2.54, 2.56]}, "guest_off_its_site_Å": 0.1, "largest_move_of_a_host_atom_Å": 0.18, "the_cell's_moment_μB": 0, "highest_filled_orbital": {"eV": 0.88, "percent_on_the_guest": 15}, "lowest_empty_orbital": {"eV": 3.64, "percent_on_the_guest": 36}}, "0": {"nearest_atoms_Å": {"Se": [2.36, 2.45, 2.46], "Mg": [3.18]}, "guest_off_its_site_Å": 1.11, "largest_move_of_a_host_atom_Å": 0.17, "the_cell's_moment_μB": 1, "moment_on_the_guest_μB": 0.47, "highest_filled_orbital": {"eV": 1.12, "percent_on_the_guest": 30}, "lowest_empty_orbital": {"eV": 3.31, "percent_on_the_guest": 43}}, "-1": {"nearest_atoms_Å": {"Se": [2.42, 2.55, 2.56], "Mg": [3.06]}, "guest_off_its_site_Å": 0.93, "largest_move_of_a_host_atom_Å": 0.31, "the_cell's_moment_μB": 0, "highest_filled_orbital": {"eV": 1.83, "percent_on_the_guest": 43}, "lowest_empty_orbital": {"eV": 4.54, "percent_on_the_guest": 27}}, "-2": {"nearest_atoms_Å": {"Se": [2.42, 2.62], "Mg": [2.73, 2.74]}, "guest_off_its_site_Å": 1.62, "largest_move_of_a_host_atom_Å": 0.69, "the_cell's_moment_μB": 1, "moment_on_the_guest_μB": 0.61, "highest_filled_orbital": {"eV": 1.48, "percent_on_the_guest": 46}, "lowest_empty_orbital": {"eV": 3.93, "percent_on_the_guest": 50}}}}}, "structure": {"host": {"relaxed_in": "r²SCAN+rVV10", "relaxed_by": "our DFT code", "cell": {"a": 4.081, "c": 5.816}, "sites": [["Mg", "1a", 0, 0, 0], ["Zn", "1c", 0.5, 0.5, 0.5], ["Se", "2g", 0, 0.5, 0.2628]], "starting_structure": "an ordered model of a disordered alloy, made by putting other elements into a structure from the Materials Project or the Crystallography Open Database and relaxing it with the learned potential PET-OMat"}, "defect_in_r²SCAN+rVV10": {"supercell_vectors_Å": [[-4.081, -8.161, -5.816], [4.081, -8.161, 5.816], [-8.161, 4.081, 5.816]], "the_16_nearest_atoms_from_the_guest_by_charge_Å": {"+3": [["Se", -0.01, -1.87, 1.23], ["Se", 0.0, 1.87, 1.25], ["Se", 1.89, 0.02, -1.23], ["Se", -1.88, 0.01, -1.24], ["Mg", 1.99, -2.08, -2.93], ["Mg", 2.12, 1.95, 2.94], ["Mg", 2.1, -1.96, 2.96], ["Mg", -2.11, -1.98, 2.94], ["Mg", -1.95, -2.12, -2.96], ["Mg", -1.97, 2.14, -2.94], ["Mg", 1.99, 2.13, -2.94], ["Mg", -2.11, 1.98, 2.97], ["Zn", -4.23, 0.03, 0.2], ["Zn", 4.28, -0.01, 0.19], ["Zn", 0.03, 4.3, -0.17], ["Zn", -0.01, -4.31, -0.21]], "+2": [["Se", 1.98, 0.01, -1.33], ["Se", -1.98, 0.0, -1.34], ["Se", -0.01, -2.04, 1.28], ["Se", -0.01, 2.04, 1.3], ["Mg", 2.08, 1.99, 2.91], ["Mg", 2.07, -2.01, 2.92], ["Mg", -2.09, 2.0, 2.93], ["Mg", -2.09, -2.02, 2.91], ["Mg", 2.01, -2.09, -2.95], ["Mg", -1.99, -2.1, -2.96], ["Mg", -2.0, 2.1, -2.95], ["Mg", 2.01, 2.11, -2.95], ["Zn", -4.17, 0.01, 0.1], ["Zn", 4.18, -0.01, 0.1], ["Zn", 0.01, 4.22, -0.11], ["Zn", 0.01, -4.22, -0.13]], "+1": [["Se", -1.97, 0.0, -1.42], ["Se", 1.97, 0.01, -1.49], ["Se", -0.04, 2.22, 1.25], ["Se", -0.05, -2.24, 1.26], ["Mg", 2.01, 2.04, 2.81], ["Mg", 2.01, -2.07, 2.8], ["Mg", -2.07, 2.05, 2.83], ["Zn", 4.07, -0.01, -0.04], ["Mg", -2.09, -2.08, 2.83], ["Zn", -4.15, 0.0, -0.01], ["Mg", -2.02, -2.09, -3.0], ["Mg", -2.01, 2.08, -3.02], ["Mg", 1.99, -2.09, -3.02], ["Mg", 2.0, 2.1, -3.05], ["Zn", -0.01, 4.25, -0.15], ["Zn", -0.01, -4.26, -0.14]], "0": [["Se", 1.29, -0.01, -2.03], ["Se", -0.84, -2.25, 0.65], ["Se", -0.86, 2.25, 0.66], ["Mg", 1.19, 1.99, 2.15], ["Mg", 1.2, -2.0, 2.16], ["Se", -2.76, 0.02, -1.96], ["Zn", 3.39, -0.01, -0.68], ["Se", 3.26, 2.04, 0.68], ["Se", 3.27, -2.06, 0.67], ["Se", 1.19, 0.0, 3.74], ["Mg", -2.9, -2.05, 2.18], ["Mg", -2.92, 2.04, 2.18], ["Mg", 1.13, 2.09, -3.58], ["Mg", 1.15, -2.08, -3.61], ["Zn", -0.84, -4.24, -0.81], ["Zn", -0.9, 4.26, -0.78]], "-1": [["Se", 1.5, 0.0, -1.94], ["Se", -0.73, -2.37, 0.72], ["Se", -0.76, 2.38, 0.72], ["Mg", 1.29, 1.82, 2.05], ["Mg", 1.31, -1.82, 2.05], ["Se", -2.78, 0.03, -2.03], ["Zn", 3.59, 0.01, -0.66], ["Se", 1.35, 0.0, 3.83], ["Se", 3.45, 2.05, 0.72], ["Mg", -2.75, -2.06, 2.2], ["Se", 3.47, -2.04, 0.7], ["Mg", -2.78, 2.07, 2.19], ["Mg", 1.3, 2.05, -3.5], ["Mg", 1.31, -2.02, -3.53], ["Zn", -0.71, -4.24, -0.81], ["Zn", -0.8, 4.28, -0.77]], "-2": [["Se", 0.0, -2.46, -0.15], ["Se", -0.01, 2.62, -0.29], ["Mg", -1.94, -1.52, 1.17], ["Mg", 1.94, -1.55, 1.16], ["Mg", 1.97, 2.04, 1.1], ["Mg", -1.96, 2.17, 1.2], ["Se", -1.94, 0.24, -2.97], ["Se", 2.03, 0.22, -2.97], ["Se", -2.07, 0.31, 2.96], ["Se", 2.13, 0.28, 2.94], ["Zn", 0.04, 0.27, 4.24], ["Zn", -4.0, 0.26, -1.76], ["Se", -4.01, -1.79, -0.34], ["Se", 4.08, -1.72, -0.23], ["Zn", 4.1, 0.25, -1.78], ["Zn", 0.03, -4.11, -1.9]]}}}, "notes": {"on all the methods": ["Charges from +3 to −3 were calculated, in a supercell of 48 atoms whose images lie 10.8 Å apart. There, at one mean-value k-point, away from Γ, VASP relaxed 77 defect structures with PBEsol, and then, with r²SCAN+rVV10, the best at each charge that the defect held. A relaxation stops, often at its first step in the second functional, once it is predicted to gain under 4 meV more in the first or 8 meV in the second (16 after its first step), and that gain is counted. One that runs out of steps may have up to 50 meV left. The size correction (after Kumagai and Oba) uses a static permittivity of 7.8 to 8.1 by axis. Of the structures in PBEsol, 40 began from random distortions, at charges of +3, +2, +1, 0, −1 and −2. Where PBEsol left other forms near the best there, the lowest few were relaxed in r²SCAN+rVV10 too. Last, nine in PBEsol began from the best structure of a nearby charge. That stage found no clearly lower state that is counted. Since the first supercell's size can decide between close structures, four more of them, at charges of 0, −1 and −2, were relaxed in r²SCAN+rVV10 in a larger one too. No clearly lower state came of that.", "Only the nearest neighbours are listed, so longer bonds may be left out.", "Every value leaves out spin–orbit coupling, which in r²SCAN+rVV10 narrows the host's gap by 0.12 eV (5%).", "The host was relaxed with its symmetry kept. On a coarser k-mesh that both codes took, VASP's gap with the supercell's PAW files differs from our DFT code's in HSE06 by −0.015 eV (−0.5%), and in DD-RSH-CAM by −0.023 eV (−0.6%).", "DD-RSH-CAM's share of exact exchange comes from the electronic permittivity in r²SCAN, and wasn't made self-consistent. Fitted to the screening in the random-phase approximation on r²SCAN's bands, its inverse range is 1.19 Å⁻¹.", "The search can still miss a lower structure. In 91 settled defects of a random sample, twelve further random starting structures at each charge that they held lowered the least energy at some Fermi level by over 0.1 eV in 11, in r²SCAN's first supercell. The median of those falls was 0.4 eV (17% of the gap), and the largest 1.9 eV. Counting unstable charges too, 27 of 424 states fell by over 0.1 eV. This record's values include no such further random structures.", "To scale any error here, 0.1 eV is 3.4% of this crystal's gap in HSE06. The tests and other runs of ours that the methods' notes cite mostly used earlier builds of the programs."], "on r²SCAN+rVV10": ["Aligned by the mean electrostatic potential, HSE06's valence-band top lies 0.35 eV below r²SCAN+rVV10's, and its conduction-band bottom 0.18 eV above r²SCAN+rVV10's, whose gap is 2.42 eV with the supercell's settings. Unless it is said below, a deep level stays put while those edges move, so its depth changes by that edge's shift.", "With r²SCAN+rVV10, VASP also relaxed the states that are stable or nearly so in a larger supercell, of 96 atoms whose images lie 14.2 Å apart, and corrected them likewise. That changed their energies by −0.07 eV at +3, −0.04 eV at +2, +0.02 eV at +1, +0.04 eV at 0, +0.03 eV at −1 and −0.09 eV at −2. The results include those changes, while the structures and the relaxation that follows a capture are the first cell's. Any other charge takes the change of the nearest one that was repeated. Counting from the valence-band top, the first cell alone gave (+3/+2) at 0.23 eV; (+2/+1) at 0.45 eV; (+1/0) at 1.67 eV; (0/−1) at 2.33 eV; (−1/−2) at 2.78 eV. A still larger cell might move (−1/−2) by up to as much again, either way.", "At a charge of +3, it has 4 Se at 2.25 Å, where Zn had 4 Se at 2.46 Å. At a charge of +2, with one unpaired electron and 87% of the atoms' spin on one P and four Se, it has 4 Se at 2.39 to 2.42 Å, where Zn had 4 Se at 2.46 Å. At a charge of +1, it has 4 Se at 2.43 to 2.57 Å, where Zn had 4 Se at 2.46 Å. At a charge of 0, with one unpaired electron and 55% of the atoms' spin on one P, it has 3 Se at 2.40 to 2.50 Å, where Zn had 4 Se at 2.46 Å (of which 1 Se is now 3.39 Å away), and lies 1.1 Å off the site. At a charge of −1, it has 3 Se at 2.45 to 2.60 Å, where Zn had 4 Se at 2.46 Å (of which 1 Se is now 3.44 Å away), and lies 1.0 Å off the site.", "At a charge of −3 it or the atoms near it can rearrange, but the best such structure that was found misses being stable by 0.55 eV where it comes nearest: it has 2 Se at 2.44 to 2.96 Å and 2 Mg at 2.49 to 2.53 Å, where Zn had 4 Se at 2.46 Å (of which 2 Se are now 3.66 to 3.71 Å away), and lies 1.7 Å off the site, and one Se atom has moved 1.1 Å away from the defect's site.", "These energies put the crystal 29 meV per atom above its competing phases of other formulas, which is within the functional's error, so it is taken as level with them, which narrows the chemical potentials' range or fixes them.", "At a charge of 0 the defect can capture a hole from the valence-band top, which frees 1.68 eV. The atoms then move, by 6.9 amu^½ Å in mass-weighted distance, and give 0.94 eV to phonons, so the emission peaks at 0.74 eV. Of that relaxation, 0.10 eV is the correction for the cell's size, mostly for the ions' polarisation beyond it. The motion and its forces are only those within the cell. Any error in HSE06's gap passes into these energies. So this capture's relaxation probably includes a step from one well to another, which one pair of parabolas doesn't describe, and no phonon energy, Huang–Rhys factor, barrier or width is given. In our tests of an earlier version of this method in GaN, emission peaks were 0.15 to 0.9 eV too low, or 4 to 26% of its gap.", "That near the valence-band top, and at so high a charge, (+3/+2) may not lie in the gap at all, given the error of the correction for the cell's size. That near the conduction-band bottom, and at so high a charge, (−1/−2) may not lie in the gap at all, given the error of the correction for the cell's size.", "With the Fermi level less than 0.02 eV above the valence-band top its energy is below zero, so it would form until it had pushed the Fermi level back.", "The size correction reaches 2.3 eV in the first supercell, so the energy at a charge of +3 and −3 is less sure. The level (+3/+2) lies inside r²SCAN's own valence band, and would leave the gap if it moved with that edge to HSE06's. The charge +2 is stable by only 0.12 eV, which is within this method's error, so it may not be stable at all. Its structure at a charge of −2 isn't described here, and may differ by bonds that are broken or made. HSE06 often makes so wide a gap too narrow, by a few tenths of an eV or, in the widest, by over 2 eV, so levels may lie further from one edge or both than is given, and one just inside the true gap may be missed. The edges' error also passes into the formation energies of charged states, and of those with a shallow or localised carrier.", "The chemical potentials rest on energies at 0 K in r²SCAN+rVV10, by our DFT code, of the elements, the host and any competing phases, each relaxed within its symmetry and searched for lower magnetic states in small cells. Those phases were picked from lists of known and predicted crystals by earlier calculations and learned potentials' estimates, so one may have been missed. Unmeasured cells that seem to be only the host with a little of the guest weren't counted."], "on HSE06": ["Our DFT code then relaxed the perfect cell and seven of the defect's structures in HSE06, on the same lattice but without dispersion forces. The perfect cell's atoms moved by up to 0.01 Å, which gained 0.00 eV, and the defect's structures were given the same moves beforehand. The valence-band top and the gap of 2.94 eV are HSE06's by our DFT code for the crystal's own cell, whose atoms were relaxed likewise, but on a k-mesh and with its symmetry kept. That hardly changed the gap.", "At each structure's end our DFT code searched for a lower electronic state, with the net spin free. The atoms were held in that search, so it can miss a state that is lower only once they have moved. For the states that count it found none more than 0.03 eV lower.", "With r²SCAN+rVV10, VASP also relaxed the states that are stable or nearly so in a larger supercell, of 96 atoms whose images lie 14.2 Å apart, and corrected them likewise. That changed their energies by −0.07 eV at +3, −0.04 eV at +2, +0.02 eV at +1, +0.04 eV at 0, +0.03 eV at −1 and −0.09 eV at −2. HSE06 wasn't run in that cell, and its energies at those charges are given the same changes. A still larger cell might move a level by up to as much again, either way. Any other charge takes the change of the nearest one that was repeated.", "As the Fermi level rises through the gap, the defect's charge goes from +3 to +2, then +1, then 0, then −1, then −2. (+3/+2) lies 0.45 eV above the valence-band top and 2.49 eV below the conduction-band bottom. (+2/+1) lies 0.61 eV above the valence-band top and 2.33 eV below the conduction-band bottom. (+1/0) lies 1.75 eV above the valence-band top and 1.19 eV below the conduction-band bottom. (0/−1) lies 2.29 eV above the valence-band top and 0.65 eV below the conduction-band bottom. (−1/−2) lies 2.80 eV above the valence-band top and 0.14 eV below the conduction-band bottom.", "Counting from the valence-band top, the study from r²SCAN+rVV10's energies, in the same gap, has (+3/+2) at 0.27 eV; (+2/+1) at 0.51 eV; (+1/0) at 1.68 eV; (0/−1) at 2.33 eV; (−1/−2) at 2.66 eV.", "At a charge of +3, it has 4 Se at 2.24 Å, where Zn had 4 Se at 2.47 Å. At a charge of +2, with one unpaired electron and 79% of the atoms' spin on four Se and one P, it has 4 Se at 2.35 to 2.39 Å, where Zn had 4 Se at 2.47 Å. At a charge of +1, it has 4 Se at 2.40 to 2.55 Å, where Zn had 4 Se at 2.47 Å. At a charge of 0, with one unpaired electron and 47% of the atoms' spin on one P, it has 3 Se at 2.37 to 2.48 Å, where Zn had 4 Se at 2.47 Å (of which 1 Se is now 3.43 Å away), and lies 1.1 Å off the site. At a charge of −1, it has 3 Se at 2.43 to 2.57 Å, where Zn had 4 Se at 2.47 Å (of which 1 Se is now 3.39 Å away), and lies 0.9 Å off the site.", "At a charge of −3 it can rearrange, but the best such structure that was found misses being stable by 0.53 eV where it comes nearest: it has 1 Se at 2.41 Å and 2 Mg at 2.49 to 2.52 Å, where Zn had 4 Se at 2.47 Å (of which 3 Se are now 2.96 to 3.68 Å away), and lies 1.7 Å off the site, and one Se atom has moved 1.1 Å away from the defect's site.", "The defect's own relaxation in HSE06 gained 0.01 eV at +3, 0.02 eV at +2, 0.01 eV at +1, 0.01 eV at 0, 0.01 eV at −1, 0.01 eV at −2 and 0.01 eV at −3.", "At a charge of 0 the defect can capture a hole from the valence-band top, which frees 1.75 eV. The atoms then move, by 6.9 amu^½ Å in mass-weighted distance, and give 0.97 eV to phonons, so the emission peaks at 0.79 eV. Of that relaxation, 0.10 eV is the correction for the cell's size, mostly for the ions' polarisation beyond it. The motion and its forces are only those within the cell. Any error in HSE06's gap passes into these energies. So this capture's relaxation probably includes a step from one well to another, which one pair of parabolas doesn't describe, and no phonon energy, Huang–Rhys factor, barrier or width is given. This hybrid's light, as it's calculated here, wasn't checked against measurement.", "That near the conduction-band bottom, and at so high a charge, (−1/−2) may not lie in the gap at all, given the error of the correction for the cell's size.", "The charge +2 is stable by only 0.08 eV, which is within this method's error, so it may not be stable at all. HSE06 often makes so wide a gap too narrow, by a few tenths of an eV or, in the widest, by over 2 eV, so levels may lie further from one edge or both than is given, and one just inside the true gap may be missed."], "on DD-RSH-CAM": ["Our DFT code then relaxed the perfect cell and seven of the defect's structures in DD-RSH-CAM, on the same lattice but without dispersion forces. The perfect cell's atoms moved by up to 0.02 Å, which gained 0.04 eV, and the defect's structures were given the same moves beforehand. The valence-band top and the gap of 3.75 eV are DD-RSH-CAM's by our DFT code for the crystal's own cell, whose atoms were relaxed likewise, but on a k-mesh and with its symmetry kept. That widened the gap by 0.01 eV. DD-RSH-CAM's share of exact exchange falls from 100% at short range to 19% at long range, which is the inverse of the crystal's electronic permittivity, and is half way between at 0.4 Å.", "At each structure's end our DFT code searched for a lower electronic state, with the net spin free. The atoms were held in that search, so it can miss a state that is lower only once they have moved. For the states that count it found none more than 0.03 eV lower.", "With r²SCAN+rVV10, VASP also relaxed the states that are stable or nearly so in a larger supercell, of 96 atoms whose images lie 14.2 Å apart, and corrected them likewise. That changed their energies by −0.07 eV at +3, −0.04 eV at +2, +0.02 eV at +1, +0.04 eV at 0, +0.03 eV at −1 and −0.09 eV at −2. DD-RSH-CAM wasn't run in that cell, and its energies at those charges are given the same changes. A still larger cell might move a level by up to as much again, either way. Any other charge takes the change of the nearest one that was repeated.", "As the Fermi level rises through the gap, the defect's charge goes from +3 to +2, then +1, then 0, then −1, then −2. (+3/+2) lies 0.88 eV above the valence-band top and 2.87 eV below the conduction-band bottom. (+2/+1) lies 1.05 eV above the valence-band top and 2.71 eV below the conduction-band bottom. (+1/0) lies 2.17 eV above the valence-band top and 1.58 eV below the conduction-band bottom. (0/−1) lies 2.76 eV above the valence-band top and 0.99 eV below the conduction-band bottom. (−1/−2) lies 3.28 eV above the valence-band top and 0.47 eV below the conduction-band bottom.", "Counting from the valence-band top, the study from r²SCAN+rVV10's energies, in HSE06's gap of 2.9 eV, has (+3/+2) at 0.27 eV; (+2/+1) at 0.51 eV; (+1/0) at 1.68 eV; (0/−1) at 2.33 eV; (−1/−2) at 2.66 eV. That puts (+3/+2) 2.67 eV, (+2/+1) 2.43 eV, (+1/0) 1.26 eV, (0/−1) 0.61 eV and (−1/−2) 0.28 eV below HSE06's conduction-band bottom.", "At a charge of +3, it has 4 Se at 2.22 Å, where Zn had 4 Se at 2.47 Å. At a charge of +2, with one unpaired electron and 79% of the atoms' spin on four Se and one P, it has 4 Se at 2.33 to 2.37 Å, where Zn had 4 Se at 2.47 Å. At a charge of +1, it has 4 Se at 2.39 to 2.56 Å, where Zn had 4 Se at 2.47 Å. At a charge of 0, with one unpaired electron and 47% of the atoms' spin on one P, it has 3 Se at 2.36 to 2.46 Å, where Zn had 4 Se at 2.47 Å (of which 1 Se is now 3.43 Å away), and lies 1.1 Å off the site. At a charge of −1, it has 3 Se at 2.42 to 2.56 Å, where Zn had 4 Se at 2.47 Å (of which 1 Se is now 3.38 Å away), and lies 0.9 Å off the site.", "At a charge of −3 it can rearrange, but the best such structure that was found misses being stable by 0.22 eV where it comes nearest: it has 1 Se at 2.40 Å and 2 Mg at 2.49 to 2.52 Å, where Zn had 4 Se at 2.47 Å (of which 3 Se are now 2.95 to 3.67 Å away), and lies 1.7 Å off the site, and one Se atom has moved 1.1 Å away from the defect's site.", "The defect's own relaxation in DD-RSH-CAM gained 0.03 eV at +3, 0.05 eV at +2, 0.03 eV at +1, 0.03 eV at 0, 0.02 eV at −1, 0.02 eV at −2 and 0.02 eV at −3.", "At a charge of 0 the defect can capture a hole from the valence-band top, which frees 2.17 eV. The atoms then move, by 6.9 amu^½ Å in mass-weighted distance, and give 1.00 eV to phonons, so the emission peaks at 1.17 eV. Of that relaxation, 0.11 eV is the correction for the cell's size, mostly for the ions' polarisation beyond it. The motion and its forces are only those within the cell. Any error in DD-RSH-CAM's gap passes into these energies. So this capture's relaxation probably includes a step from one well to another, which one pair of parabolas doesn't describe, and no phonon energy, Huang–Rhys factor, barrier or width is given. This hybrid's light, as it's calculated here, wasn't checked against measurement.", "The charge +2 is stable by only 0.09 eV, which is within this method's error, so it may not be stable at all."]}, "run_times": ["HSE06 single point, with a search for lower states, in our DFT code, 2 runs (48 atoms): 93 to 129 s each on 8 vCPUs (AMD EPYC, Intel Xeon).", "HSE06 relaxation, with a search for lower states, in our DFT code, 8 runs (48 atoms): 86 to 535 s each on 8 vCPUs (AMD EPYC, Intel Xeon).", "HSE06 band edges of the host in our DFT code (4 atoms): 5 s on 16 vCPUs (AMD EPYC).", "HSE06 relaxation of the host's own cell in our DFT code (4 atoms): 27 s on 8 vCPUs (Intel Xeon).", "HSE06 band edges of the host in our DFT code (4 atoms): 19 s on 8 vCPUs (Intel Xeon).", "DD-RSH-CAM single point, with a search for lower states, in our DFT code, 2 runs (48 atoms): 109 to 221 s each on 8 vCPUs (AMD EPYC, Intel Xeon).", "DD-RSH-CAM relaxation, with a search for lower states, in our DFT code, 8 runs (48 atoms): 173 to 1,467 s each on 8 vCPUs (AMD EPYC, Intel Xeon).", "DD-RSH-CAM band edges of the host in our DFT code (4 atoms): 6 s on 16 vCPUs (AMD EPYC).", "DD-RSH-CAM relaxation of the host's own cell in our DFT code (4 atoms): 16 s on 8 vCPUs (Intel Xeon).", "DD-RSH-CAM band edges of the host in our DFT code (4 atoms): 14 s on 8 vCPUs (Intel Xeon).", "HSE06 single point of a reference in our DFT code, 2 runs (2 to 4 atoms): 9 to 15 s each on 8 vCPUs (AMD EPYC).", "r²SCAN+rVV10 single point, with a search for lower states, in our DFT code, 7 runs (48 atoms): 40 to 321 s each on 8 vCPUs (AMD EPYC, Intel Xeon).", "r²SCAN+rVV10 single point of a reference in our DFT code, 2 runs (2 to 4 atoms): 4 to 10 s each on 8 vCPUs (AMD EPYC, Intel Xeon).", "G₀W₀ of the host in our DFT code (4 atoms): 22 s on 16 vCPUs (Intel Xeon).", "G₀W₀ of a doped supercell in our DFT code, 3 runs (48 atoms): 47 to 136 s each on 16 vCPUs (AMD EPYC)."]}